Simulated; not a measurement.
{"formula": "Pd2Te3", "space_group": "R-3c", "property": "optical response and colour of a metal", "method": {"name": "r²SCAN+rVV10", "program": "dft", "known_error": "In our tests on 21 metals, its reflectance near 633 nm missed the measured one by 4 percentage points in the median, but by 19 to 28 in copper, TiN and AuAl₂, and in an earlier test by 38 in VN."}, "notes": ["The spectrum is that of independent particles, without local fields or spin–orbit coupling. The free electrons' damping isn't calculated, but taken as 0.1 eV. The transitions between bands are smeared by 0.1 eV, and their lifetimes, which would smooth peaks and dips, are left out.", "A reflectance is a flat surface's at normal incidence, and the colour is that of its mirror reflection in daylight. They and ε are means over polarisations. The film is free-standing and has that mean ε, and the sunlight is AM1.5G. The sphere is far smaller than the wavelength, and a value for a range is a mean over photon energy. The dip is the lowest clear local minimum from 390 to 750 nm, and its place is only rough.", "The lowest plasmon is taken as the first energy at which ε₁ rises through zero with an ε₂ under 2, or under 5 if that zero is sharp. The strongest peak of energy loss can lie far higher. Over 8 eV ε₁ often grazes zero, so the plasmon can be many eV wide, and another zero could have counted. Its energy hasn't been tested against measurement."], "caution": "The crystal's structure or ground state is in some doubt; see the notes after the results.", "values": {"unscreened_plasma_energy_of_free_electrons_eV": 3.89, "least_unscreened_plasma_energy_over_polarisations_eV": 3.75, "polarisation_of_plasmon_and_onset": "none, as they are those of the mean ε", "lowest_plasmon_eV": 17.18, "interband_onset_eV": null, "reflectance_percent": {"450 nm": 65, "550 nm": 63, "633 nm": 59, "650 nm": 58}, "permittivity_at_633_nm": {"ε1": -4.3, "ε2": 21}, "dip_in_reflectance": {"wavelength_nm": 660, "reflectance_percent": 58}, "interband_ε2": {"0.5 eV": 98, "0.75 eV": 56, "1 eV": 32, "1.25 eV": 24, "1.5 eV": 21, "2 eV": 21, "3 eV": 7.2, "5 eV": 4.4}, "plasmonic_quality_−ε1/ε2_at_633_nm": 0.2, "colour_CIELAB": {"L*": 83, "a*": -3, "b*": -2, "C*": 3}, "sunlight_absorbed_by_an_opaque_piece_percent": 34, "daylight_through_a_10_nm_film_percent": 21, "width_of_hyperbolic_range_eV": 0.0, "absorption_of_a_small_sphere_in_water_um2_per_um3": {"400 to 700 nm": 18, "700 to 1350 nm": 5.4}, "mean_interband_ε2_from_800_to_2500_nm": 41}, "structure": {"cell": {"a": 6.962, "c": 17.551}, "sites": [["Pd", "12c", 0, 0, 0.1522], ["Te", "18e", 0.3072, 0, 0.25]], "relaxed_in": "r²SCAN+rVV10", "starting_structure": "a calculated one from the Alexandria database"}, "ground_state": {"method": "r²SCAN+rVV10", "program": "dft", "energy_above_hull_meV_per_atom": 57, "magnetic_order": "none"}, "notes_on_the_results": {"notes": ["The free electrons' plasma energy is 3.89 eV (3.8 across c and 4.2 along c). The mean ε₁ first rises through zero at 4.88 eV, but with an ε₂ of 4.3 that is too damped to count as a plasmon. With such a loss a zero counts only if its width is under a fifth of its energy, and this one's width is 3.86 eV. The lowest zero that is sharp, or has little loss, is the plasmon at 17.18 eV.", "Up to 8 eV, the mean ε₂ of the transitions between bands has a local peak of 5.4 at 7.0 eV. It is already over 1 at 0.3 eV, the lowest energy that is looked at, so no onset is given. A clear window, in which it stays under 1 just above the plasmon, is looked for only where the plasmon lies under 5 eV.", "At 633 nm, depending on the polarisation, it reflects 57% across c and 62% along c, a contrast of 5 points.", "The absorption of a small sphere of it in water has no strong, clear peak between 0.5 and 5 eV, but rises to 71 μm² per μm³ by 5 eV. The sphere's plasmon needs ε₁ near −3.5 and a small ε₂.", "From 5.91 eV to 6.95 eV, ε₁ is negative for one polarisation and positive for another, and that is the widest of several such stretches. But to count as hyperbolic it has to be larger in size than ε₂ in both, and no such range is 0.05 eV wide. Within that stretch it comes nearest at 6.72 eV, where ε is 0.74 + 5.6i across c and −0.59 + 3.6i along c.", "The remaining notes are on the crystal's structure and ground state.", "Another structure of this formula, one from OQMD in space group P-3m1, lies 45 meV per atom below the crystal."]}, "run_times": {"this_property": ["r²SCAN+rVV10 single point with independent-particle optics (10 atoms, 320 k-points, 174 bands, k·p interpolation between the k-points): 2.0 min on 4 vCPUs (AMD EPYC)."]}}